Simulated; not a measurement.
{"formula": "Ba2CaPt2", "space_group": "P4/mbm", "property": "Bader charges", "method": {"name": "r²SCAN, with Bader's analysis of the density", "program": "our DFT code", "known_error": "In our tests on over 100 crystals, our DFT code's and VASP's mean charges of an element differed by 0.01 e in the median, and by about 0.3 e at most, in perchlorates, where our DFT code's match a calculation with all the electrons."}, "notes": ["A Bader charge is not an oxidation state: in a salt it's usually smaller, and in an alloy it also counts how the atoms share the space.", "Our own script averages the atoms' charges, and gives any maximum of the density on a bond between two like atoms of a non-metal or metalloid to those atoms.", "Electrons between the atoms, as in an electride, count as an atom's unless the density has a maximum there.", "The values leave out spin–orbit coupling."], "values": {"mean_charges_e": {"Ba": 1.15, "Ca": 0.94, "Pt": -1.62}, "mean_basin_volumes_Å3": {"Ba": 27.3, "Ca": 23.5, "Pt": 37.4}}, "structure": {"cell": {"a": 8.336, "c": 4.399}, "sites": [["Ba", "4g", 0.1513, 0.6513, 0], ["Ca", "2b", 0, 0, 0.5], ["Pt", "4h", 0.3432, 0.8432, 0.5]], "relaxed_in": "r²SCAN", "starting_structure": "a calculated one from the Alexandria database"}, "ground_state": {"method": "r²SCAN", "program": "our DFT code", "energy_above_hull_meV_per_atom": 81, "magnetic_order": "none"}, "run_times": {"this_property": ["Our DFT code, r²SCAN single point with Bader charges (10 atoms, 300 k-points): 16 s on 4 vCPUs (AMD EPYC)."]}}